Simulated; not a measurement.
{"formula": "LiNbO3", "space_group": "R3c", "property": "a dopant's or impurity's charge states, levels and formation energy", "of": {"defect": "Rh on Li's site"}, "series": ["Guests on Li's site in LiNbO3 (R3c)", "Rh on Li's site in different crystals"], "results": {"r²SCAN": {"method": {"name": "r²SCAN supercell at one k-point, searched from several starting structures in PBEsol, corrected for its size, and set against HSE06's band edges, with the energies of the states that are stable or nearly so from a larger supercell of 190 atoms", "program": "VASP 6.6.1 for the supercells and the alignment of the band edges, and our DFT code for the host's permittivities, gap in HSE06 and competing phases, with our own scripts for the search, the relaxations and the size correction", "known_error": "As it's run here, against 33 measured levels of 4d and 5d metals on a site (21 in Si or Ge), this method was 0.18 eV off on average, or 14% of the gap (35% at worst), and mostly too high, where guessing mid-gap is 26% off. Any that it didn't find in the gap (5) count as at its edge. That passed our mark. The tests of the method as it's run here weren't blind: the calculation, and our rules for which values count, were refined after results on those cases had been seen, though nothing was fitted to them. Formation energies were checked only for 8 interstitial 3d metals in Si, and were 0.43 eV (16%) from measured ones on average, and mostly too low.", "formation_energies": "They are VASP's, all lowered by 0.08 eV, which is our DFT code's difference from it on single points at a charge of +2, each with its own elements. That is because VASP's PAW files here are lighter. At a charge of −2 the shifted energy still lies about 0.26 eV below our DFT code's."}, "values": {"host_band_gap_in_HSE06_eV": 5.03, "stable_charges": [5, 4, 3, 2, 0, -2], "further_charges_may_be_stable": true, "transition_levels": [{"charges": "+5/+4", "above_valence_band_eV": 1.01, "below_conduction_band_eV": 4.02}, {"charges": "+4/+3", "above_valence_band_eV": 1.34, "below_conduction_band_eV": 3.69}, {"charges": "+3/+2", "above_valence_band_eV": 1.75, "below_conduction_band_eV": 3.28}, {"charges": "+2/0", "above_valence_band_eV": 3.77, "below_conduction_band_eV": 1.26}, {"charges": "0/-2", "above_valence_band_eV": 4.15, "below_conduction_band_eV": 0.88}], "formation_energy_with_fermi_level_at_valence_band_top_eV": {"+5": -9.63, "+4": -8.62, "+3": -7.28, "+2": -5.52, "+1": -1.7, "0": 2.02, "-1": 6.46, "-2": 10.31}, "formation_energy_with_fermi_level_in_mid_gap_eV": -0.49, "growth_for_these_energies": {"favours_the_defect": "most", "chemical_potentials_from_elements_at_0_K_eV": {"Rh": 0.0, "Li": -3.02}, "in_equilibrium_with": ["elemental Rh", "solid RhNbO₄ from our own calculations", "solid LiNb₃O₈ from the Materials Project"]}, "unpaired_electrons": {"+5": 3, "+4": 2, "+3": 1, "+2": 0, "0": 2, "-2": 0}, "capture_of_a_carrier": {"charge_before": 3, "captures": "electron", "zero_phonon_line_eV": 3.27, "relaxation_energy_eV": 0.75, "mean_phonon_energy_meV": 72, "huang_rhys_factor": 10.4, "classical_barrier_to_nonradiative_capture_eV": 2.11, "emission_peak_if_radiative_eV": 2.52, "emission_width_at_300_K_eV": 0.58}}, "bader_charges": {"method": "Bader's partition of r²SCAN's density in our DFT code, on VASP's structures and spins, in units of e. They are usually much smaller than formal charges.", "by_the_cell's_charge": {"+5": {"guest": 1.99, "atom_that_it_replaces": 0.91, "nearest_neighbours": [{"element": "O", "count": 6, "mean_charge": -1.04, "in_the_perfect_crystal": -1.26}]}, "+4": {"guest": 1.85, "atom_that_it_replaces": 0.91, "nearest_neighbours": [{"element": "O", "count": 6, "mean_charge": -1.1, "in_the_perfect_crystal": -1.26}]}, "+3": {"guest": 1.66, "atom_that_it_replaces": 0.91, "nearest_neighbours": [{"element": "O", "count": 6, "mean_charge": -1.15, "in_the_perfect_crystal": -1.26}]}, "+2": {"guest": 1.39, "atom_that_it_replaces": 0.91, "nearest_neighbours": [{"element": "O", "count": 6, "mean_charge": -1.18, "in_the_perfect_crystal": -1.26}]}, "0": {"guest": 0.86, "atom_that_it_replaces": 0.91, "nearest_neighbours": [{"element": "O", "count": 6, "mean_charge": -1.22, "in_the_perfect_crystal": -1.26}]}, "−2": {"guest": 0.18, "atom_that_it_replaces": 0.91, "nearest_neighbours": [{"element": "O", "count": 3, "mean_charge": -1.21, "in_the_perfect_crystal": -1.26}]}}}, "second_code": {"method": "Our DFT code repeated the stable states in r²SCAN as single points on VASP's structures and spins, with its own PAW files and its own energies of the elements. It then searched each for a lower electronic state, with the spin free and the atoms held. The structures, the band edges, any change in a larger supercell and any hydrogen-like estimate are taken from the first calculation, so those aren't checked.", "levels_above_valence_band": {"(+5/+4)": {"VASP_eV": 1.01, "dft_eV": 1.06, "difference_as_percent_of_the_gap": 1.0}, "(+4/+3)": {"VASP_eV": 1.34, "dft_eV": 1.37, "difference_as_percent_of_the_gap": 0.5}, "(+3/+2)": {"VASP_eV": 1.75, "dft_eV": 1.79, "difference_as_percent_of_the_gap": 0.8}, "(+2/0)": {"VASP_eV": 3.77, "dft_eV": 3.77, "difference_as_percent_of_the_gap": -0.1}, "(0/−2)": {"VASP_eV": 4.15, "dft_eV": 4.28, "difference_as_percent_of_the_gap": 2.6}}, "formation_energy_from_the_elements_in_mid_gap": {"VASP_eV": 2.61, "dft_eV": 2.53, "difference_as_percent": -3.2}, "search_by_charge": {"+5": "It found no state more than 0.05 eV lower.", "+4": "It found no state more than 0.05 eV lower.", "+3": "It found no state more than 0.05 eV lower.", "+2": "It found no state more than 0.05 eV lower.", "0": "It found no state more than 0.05 eV lower.", "−2": "It found no state more than 0.05 eV lower."}}, "g0w0": {"method": "Our DFT code ran G₀W₀ from r²SCAN, without spin–orbit coupling, on the host's own cell, with a k-mesh of 3×3×3, and on the defect's closed shells, with the supercell's 80 sites and one k-point. A closed shell's quasiparticle gives the level with the atoms held, and our own code corrects that for the cell's size, taking its charge as a point. VASP's energy of the relaxation that follows is added where an electron leaves, and subtracted where one arrives. A level that takes several electrons at once is the mean of its steps. These levels weren't converged in the cell's size or checked against measurements, and a d or f level can depend strongly on the functional from which G₀W₀ starts.", "host's_gap_eV": 5.3, "levels": {"(+3/+2)": {"r²SCAN's_level_as_percent_of_HSE06's_gap": 35, "G₀W₀'s_level_above_its_valence_band_eV": 1.78, "as_percent_of_its_gap": 34, "steps": [{"from_charge": 2, "to_charge": 3, "G₀W₀'s_level_with_the_atoms_held_eV": 0.99, "r²SCAN's_relaxation_energy_eV": 0.76, "change_in_a_larger_supercell_eV": 0.04}]}}}}, "HSE06": {"method": {"name": "HSE06 supercell at one k-point, with the atoms relaxed from where r²SCAN left them after a search in PBEsol, and corrected for its size, with r²SCAN's changes of energy in a larger supercell of 190 atoms", "program": "Our DFT code, after the semilocal runs in VASP 6.6.1, with our own scripts for the search, the relaxations and the size correction", "known_error": "As it's run here, against 33 measured levels of 4d and 5d metals on a site (21 in Si or Ge), this method was 0.12 eV off on average, or 10% of the gap (32% at worst), and mostly too high, where guessing mid-gap is 26% off. Any that it didn't find in the gap (6) count as at its edge. That passed our mark. The tests of the method as it's run here weren't blind: the calculation, and our rules for which values count, were refined after results on those cases had been seen, though nothing was fitted to them."}, "values": {"host_band_gap_eV": 5.13, "stable_charges": null, "transition_levels": [{"charges": "+4/+3", "above_valence_band_eV": 1.19, "below_conduction_band_eV": 3.94}, {"charges": "+3/+2", "above_valence_band_eV": 1.59, "below_conduction_band_eV": 3.54}, {"charges": "+2/+1", "above_valence_band_eV": 3.81, "below_conduction_band_eV": 1.32}, {"charges": "+1/0", "above_valence_band_eV": 3.81, "below_conduction_band_eV": 1.32}, {"charges": "0/-2", "above_valence_band_eV": 4.49, "below_conduction_band_eV": 0.64}]}}, "DD-RSH-CAM": {"method": {"name": "DD-RSH-CAM supercell at one k-point, with the atoms relaxed from where r²SCAN left them after a search in PBEsol, and corrected for its size, with r²SCAN's changes of energy in a larger supercell of 190 atoms", "program": "Our DFT code, after the semilocal runs in VASP 6.6.1, with our own scripts for the search, the relaxations and the size correction", "known_error": "As it's run here, against 31 measured levels of 4d and 5d metals on a site (21 in Si or Ge), this method was 0.17 eV off on average, or 13% of the gap (32% at worst), and mostly too high, where guessing mid-gap is 25% off. Any that it didn't find in the gap (6) count as at its edge. That passed our mark. It gave no value for 2 more. The tests of the method as it's run here weren't blind: the calculation, and our rules for which values count, were refined after results on those cases had been seen, though nothing was fitted to them."}, "values": {"host_band_gap_eV": 6.19, "stable_charges": null, "transition_levels": [{"charges": "+3/+2", "above_valence_band_eV": 2.1, "below_conduction_band_eV": 4.09}, {"charges": "+2/0", "above_valence_band_eV": 4.36, "below_conduction_band_eV": 1.83}, {"charges": "0/-2", "above_valence_band_eV": 5.53, "below_conduction_band_eV": 0.66}], "capture_of_a_carrier": {"charge_before": 3, "captures": "electron", "zero_phonon_line_eV": 4.09, "relaxation_energy_eV": 0.96, "mean_phonon_energy_meV": 79, "huang_rhys_factor": 12.1, "classical_barrier_to_nonradiative_capture_eV": 2.56, "emission_peak_if_radiative_eV": 3.14, "emission_width_at_300_K_eV": 0.68}}}}, "formation_energy_from_the_elements_in_mid_gap": {"about": "The guest comes from its element at 0 K, and any atom that it replaces returns to its own, so no compound limits their chemical potentials. The Fermi level is in the middle of HSE06's gap, and each method has its own lowest charge there. The elements have r²SCAN's structures and magnetic orders in each method, but for weak moments and moves worth under 0.05 eV, and any change that r²SCAN found in a larger supercell is added in each. Unless it's noted otherwise, the r²SCAN and rev-vdW-DF2 values are VASP's, shifted by our DFT code's difference from it on single points in r²SCAN. The HSE06 value comes from the same code and supercells as its levels, with no dispersion forces. The rev-vdW-DF2 value comes from single points in VASP on r²SCAN's structures and spins, at each charge within 0.5 eV of the lowest in r²SCAN. HSE06's and rev-vdW-DF2's formation energies haven't been checked against measurements.", "r²SCAN": {"program": "VASP, shifted towards our DFT code", "charge": 2, "energy_eV": 2.53}, "HSE06": {"no_value": "It isn't settled in this method."}, "rev-vdW-DF2": {"program": "VASP, shifted towards our DFT code", "charge": 2, "energy_eV": 2.85}, "agreement": {"on_the_sign": "they agree", "spread_eV": 0.32, "spread_as_percent_of_the_mean_size": 12}}, "explaining_quantities": {"about": "These are for the first supercell, and the charges that came out stable, except those whose energy is only an estimate. Each functional relaxes from the last one's structure, and stops once it's predicted to gain under 8 meV more (16 in r²SCAN, after its first step), so distances may be a few hundredths of an Å off its own minimum, or still the last one's. One k-point can split bonds that should be equal, by as much as 6% for a soft centre in a narrow gap, and so a splitting of that size doesn't show a real distortion. A guest's move off its site may be false too. Orbitals are Kohn–Sham ones at the supercell's one k-point, which misses the band edges, and count from that functional's own valence-band top with no correction for the cell's charge, so they aren't transition levels. The nearest atoms needn't all be bonded.", "host_band_edges_on_r²SCAN's_structure_with_the_mean_potentials_aligned": {"r²SCAN": {"valence_band_top_eV": 0.0, "conduction_band_bottom_eV": 3.94}, "HSE06": {"valence_band_top_eV": -0.71, "conduction_band_bottom_eV": 4.32}}, "host_static_permittivity_in_r²SCAN_principal_values": [24.3, 39.6, 39.6], "r²SCAN": {"moments_and_shares": "within VASP's atomic spheres", "nearest_atoms_of_the_replaced_atom_Å": {"O": [2.03, 2.03, 2.03, 2.23, 2.23, 2.23]}, "by_charge": {"+5": {"nearest_atoms_Å": {"O": [1.89, 1.89, 1.89, 1.98, 1.98, 1.99]}, "guest_off_its_site_Å": 0.18, "largest_move_of_a_host_atom_Å": 0.22, "the_cell's_moment_μB": 3, "moment_on_the_guest_μB": 1.35, "highest_filled_orbital": {"eV": -0.05, "percent_on_the_guest": 0}, "lowest_empty_orbital": {"eV": 0.88, "percent_on_the_guest": 48}}, "+4": {"nearest_atoms_Å": {"O": [1.91, 1.96, 1.97, 1.98, 1.99, 2.0]}, "guest_off_its_site_Å": 0.18, "largest_move_of_a_host_atom_Å": 0.19, "the_cell's_moment_μB": 2, "moment_on_the_guest_μB": 1.12, "highest_filled_orbital": {"eV": 0.62, "percent_on_the_guest": 50}, "lowest_empty_orbital": {"eV": 0.97, "percent_on_the_guest": 56}}, "+3": {"nearest_atoms_Å": {"O": [1.95, 1.97, 2.0, 2.02, 2.03, 2.06]}, "guest_off_its_site_Å": 0.2, "largest_move_of_a_host_atom_Å": 0.16, "the_cell's_moment_μB": 1, "moment_on_the_guest_μB": 0.66, "highest_filled_orbital": {"eV": 0.76, "percent_on_the_guest": 58}, "lowest_empty_orbital": {"eV": 1.34, "percent_on_the_guest": 64}}, "+2": {"nearest_atoms_Å": {"O": [2.04, 2.05, 2.05, 2.05, 2.05, 2.05]}, "guest_off_its_site_Å": 0.22, "largest_move_of_a_host_atom_Å": 0.1, "the_cell's_moment_μB": 0, "highest_filled_orbital": {"eV": 1.12, "percent_on_the_guest": 66}, "lowest_empty_orbital": {"eV": 3.49, "percent_on_the_guest": 26}}, "0": {"nearest_atoms_Å": {"O": [2.2, 2.2, 2.21, 2.22, 2.23, 2.23]}, "guest_off_its_site_Å": 0.25, "largest_move_of_a_host_atom_Å": 0.19, "the_cell's_moment_μB": 2, "moment_on_the_guest_μB": 1.54, "highest_filled_orbital": {"eV": 2.66, "percent_on_the_guest": 60}, "lowest_empty_orbital": {"eV": 3.84, "percent_on_the_guest": 5}}, "-2": {"nearest_atoms_Å": {"O": [2.03, 2.39, 2.8], "Nb": [2.51, 2.74]}, "guest_off_its_site_Å": 0.97, "largest_move_of_a_host_atom_Å": 0.49, "the_cell's_moment_μB": 0, "highest_filled_orbital": {"eV": 2.44, "percent_on_the_guest": 62}, "lowest_empty_orbital": {"eV": 3.8, "percent_on_the_guest": 2}}}}, "HSE06": {"moments_and_shares": "Hirshfeld's and Voronoi's, in our DFT code", "nearest_atoms_of_the_replaced_atom_Å": {"O": [2.06, 2.06, 2.06, 2.24, 2.25, 2.25]}, "by_charge": {"+6": {"is_settled": false, "nearest_atoms_Å": {"O": [1.86, 1.86, 1.86, 1.97, 1.98, 1.98]}, "guest_off_its_site_Å": 0.22, "largest_move_of_a_host_atom_Å": 0.31, "the_cell's_moment_μB": 2, "moment_on_the_guest_μB": 1.28, "highest_filled_orbital": {"eV": 0.03, "percent_on_the_guest": 1}, "lowest_empty_orbital": {"eV": 2.26, "percent_on_the_guest": 39}}, "+4": {"is_settled": false, "nearest_atoms_Å": {"O": [1.84, 1.94, 1.96, 1.96, 2.03]}, "guest_off_its_site_Å": 0.22, "largest_move_of_a_host_atom_Å": 0.3, "the_cell's_moment_μB": 2, "moment_on_the_guest_μB": 1.09, "highest_filled_orbital": {"eV": 0.31, "percent_on_the_guest": 33}, "lowest_empty_orbital": {"eV": 2.29, "percent_on_the_guest": 51}}, "+3": {"is_settled": false, "nearest_atoms_Å": {"O": [1.95, 1.95, 2.0, 2.0, 2.08]}, "guest_off_its_site_Å": 0.24, "largest_move_of_a_host_atom_Å": 0.18, "the_cell's_moment_μB": 1, "moment_on_the_guest_μB": 0.68, "highest_filled_orbital": {"eV": 0.48, "percent_on_the_guest": 42}, "lowest_empty_orbital": {"eV": 2.59, "percent_on_the_guest": 59}}, "+2": {"is_settled": false, "nearest_atoms_Å": {"O": [2.02, 2.06, 2.06, 2.07]}, "guest_off_its_site_Å": 0.26, "largest_move_of_a_host_atom_Å": 0.11, "the_cell's_moment_μB": 0, "highest_filled_orbital": {"eV": 0.98, "percent_on_the_guest": 55}, "lowest_empty_orbital": {"eV": 4.83, "percent_on_the_guest": 16}}, "+1": {"is_settled": false, "nearest_atoms_Å": {"O": [2.05, 2.07, 2.09, 2.1, 2.26, 2.32]}, "guest_off_its_site_Å": 0.27, "largest_move_of_a_host_atom_Å": 0.22, "the_cell's_moment_μB": 1, "moment_on_the_guest_μB": 0.76, "highest_filled_orbital": {"eV": 2.52, "percent_on_the_guest": 54}, "lowest_empty_orbital": {"eV": 4.89, "percent_on_the_guest": 21}}, "0": {"is_settled": false, "nearest_atoms_Å": {"O": [2.26, 2.26, 2.26, 2.27, 2.27, 2.28]}, "guest_off_its_site_Å": 0.23, "largest_move_of_a_host_atom_Å": 0.19, "the_cell's_moment_μB": 2, "moment_on_the_guest_μB": 1.63, "highest_filled_orbital": {"eV": 2.49, "percent_on_the_guest": 57}, "lowest_empty_orbital": {"eV": 5.15, "percent_on_the_guest": 2}}, "-2": {"is_settled": false, "nearest_atoms_Å": {"O": [2.04, 2.49, 2.8], "Nb": [2.48, 2.71]}, "guest_off_its_site_Å": 0.97, "largest_move_of_a_host_atom_Å": 0.43, "the_cell's_moment_μB": 0, "highest_filled_orbital": {"eV": 2.89, "percent_on_the_guest": 52}, "lowest_empty_orbital": {"eV": 5.07, "percent_on_the_guest": 2}}}}, "DD-RSH-CAM": {"moments_and_shares": "Hirshfeld's and Voronoi's, in our DFT code", "nearest_atoms_of_the_replaced_atom_Å": {"O": [2.08, 2.08, 2.08, 2.25, 2.26, 2.26]}, "by_charge": {"+6": {"is_settled": false, "nearest_atoms_Å": {"O": [1.9, 1.91, 1.91, 1.98, 1.98, 1.99]}, "guest_off_its_site_Å": 0.29, "largest_move_of_a_host_atom_Å": 0.31, "the_cell's_moment_μB": 2, "moment_on_the_guest_μB": 0.63, "highest_filled_orbital": {"eV": 0.34, "percent_on_the_guest": 27}, "lowest_empty_orbital": {"eV": 3.96, "percent_on_the_guest": 20}}, "+3": {"is_settled": false, "nearest_atoms_Å": {"O": [1.93, 1.94, 1.98, 1.98, 2.07]}, "guest_off_its_site_Å": 0.25, "largest_move_of_a_host_atom_Å": 0.21, "the_cell's_moment_μB": 1, "moment_on_the_guest_μB": 0.75, "highest_filled_orbital": {"eV": 0.32, "percent_on_the_guest": 34}, "lowest_empty_orbital": {"eV": 3.95, "percent_on_the_guest": 62}}, "+2": {"is_settled": false, "nearest_atoms_Å": {"O": [1.99, 2.0, 2.0, 2.08, 2.08, 2.08]}, "guest_off_its_site_Å": 0.28, "largest_move_of_a_host_atom_Å": 0.12, "the_cell's_moment_μB": 0, "highest_filled_orbital": {"eV": 0.69, "percent_on_the_guest": 49}, "lowest_empty_orbital": {"eV": 5.95, "percent_on_the_guest": 10}}, "0": {"is_settled": false, "nearest_atoms_Å": {"O": [2.27, 2.28, 2.28, 2.28, 2.28, 2.28]}, "guest_off_its_site_Å": 0.19, "largest_move_of_a_host_atom_Å": 0.16, "the_cell's_moment_μB": 2, "moment_on_the_guest_μB": 1.71, "highest_filled_orbital": {"eV": 2.29, "percent_on_the_guest": 71}, "lowest_empty_orbital": {"eV": 6.23, "percent_on_the_guest": 1}}, "-2": {"is_settled": false, "nearest_atoms_Å": {"O": [2.0, 2.02, 2.59, 2.79], "Nb": [2.49, 2.62]}, "guest_off_its_site_Å": 0.92, "largest_move_of_a_host_atom_Å": 0.34, "the_cell's_moment_μB": 0, "highest_filled_orbital": {"eV": 3.4, "percent_on_the_guest": 54}, "lowest_empty_orbital": {"eV": 6.18, "percent_on_the_guest": 2}}}}}, "structure": {"host": {"relaxed_in": "r²SCAN", "relaxed_by": "our DFT code", "cell": {"a": 5.138, "c": 13.884}, "sites": [["Li", "6a", 0, 0, 0], ["Nb", "6a", 0, 0, 0.2181], ["O", "18b", 0.0448, 0.3435, 0.2812]], "starting_structure": "a measured one from the Crystallography Open Database"}, "defect_in_r²SCAN": {"supercell_vectors_Å": [[-5.138, -8.899, 0.0], [-10.275, 0.0, 0.0], [-5.138, -2.966, -9.256]], "the_16_nearest_atoms_from_the_guest_by_charge_Å": {"+5": [["O", -0.83, -1.45, -0.89], ["O", 1.67, 0.01, -0.89], ["O", -0.85, 1.44, -0.89], ["O", 0.86, 1.23, 1.29], ["O", 0.64, -1.36, 1.29], ["O", -1.5, 0.13, 1.3], ["Nb", 0.0, 0.0, 2.97], ["Nb", -2.7, 1.6, 0.48], ["Nb", -0.04, -3.14, 0.48], ["Nb", 2.74, 1.54, 0.48], ["O", 1.53, -2.81, -0.91], ["O", 1.66, 2.74, -0.91], ["O", -3.21, 0.08, -0.92], ["Li", 2.59, -1.5, 2.06], ["Li", 0.0, 2.99, 2.07], ["Li", -2.6, -1.49, 2.06]], "+4": [["O", 1.68, 0.03, -0.91], ["O", -0.89, 1.49, -0.92], ["O", -0.88, -1.52, -0.9], ["O", 0.63, -1.36, 1.29], ["O", -1.52, 0.12, 1.29], ["O", 0.85, 1.26, 1.3], ["Nb", -0.01, 0.02, 2.95], ["Nb", -0.07, -3.12, 0.47], ["Nb", 2.71, 1.55, 0.48], ["Nb", -2.68, 1.6, 0.47], ["O", 1.54, -2.82, -0.92], ["O", 1.67, 2.76, -0.92], ["O", -3.25, 0.09, -0.92], ["Nb", 0.06, 3.06, -1.88], ["Nb", -2.7, -1.44, -1.87], ["Nb", 2.59, -1.61, -1.9]], "+3": [["O", -0.86, 1.49, -0.92], ["O", 0.88, 1.22, 1.28], ["O", -0.84, -1.57, -0.91], ["O", 0.69, -1.39, 1.28], ["O", -1.53, 0.08, 1.32], ["O", 1.83, 0.02, -0.95], ["Nb", 0.01, -0.04, 2.92], ["Nb", -2.64, 1.54, 0.47], ["Nb", 2.74, 1.48, 0.45], ["Nb", -0.01, -3.12, 0.46], ["O", -3.21, 0.06, -0.95], ["O", 1.71, 2.75, -0.93], ["O", 1.58, -2.88, -0.95], ["Nb", -2.62, -1.49, -1.86], ["Nb", 2.6, -1.57, -1.85], ["Nb", 0.11, 3.03, -1.89]], "+2": [["O", 0.86, 1.31, 1.31], ["O", 1.82, 0.02, -0.95], ["O", -0.93, 1.56, -0.95], ["O", 0.71, -1.4, 1.31], ["O", -1.57, 0.08, 1.32], ["O", -0.89, -1.59, -0.95], ["Nb", 0.0, 0.0, 2.89], ["Nb", -2.63, 1.55, 0.45], ["Nb", -0.03, -3.06, 0.45], ["Nb", 2.67, 1.5, 0.45], ["O", 1.69, 2.78, -0.97], ["O", -3.25, 0.08, -0.98], ["O", 1.56, -2.86, -0.98], ["Nb", 0.04, 3.0, -1.86], ["Nb", 2.58, -1.54, -1.86], ["Nb", -2.62, -1.47, -1.86]], "0": [["O", -0.91, -1.71, -1.04], ["O", -1.0, 1.65, -1.06], ["O", 1.96, 0.06, -1.02], ["O", -1.68, 0.06, 1.45], ["O", 0.93, 1.43, 1.44], ["O", 0.81, -1.49, 1.45], ["Nb", 0.02, 0.01, 2.82], ["Nb", -2.53, 1.47, 0.43], ["Nb", 0.04, -2.95, 0.44], ["Nb", 2.59, 1.51, 0.44], ["O", -3.23, 0.07, -1.0], ["O", 1.58, -2.84, -1.0], ["O", 1.69, 2.79, -0.98], ["Nb", -2.59, -1.48, -1.91], ["Nb", 2.62, -1.49, -1.9], ["Nb", 0.03, 3.01, -1.9]], "-2": [["O", -1.58, 1.25, -0.09], ["O", 1.94, -0.6, 0.04], ["O", -1.03, -2.16, 0.06], ["Nb", -0.07, 2.36, -0.86], ["Nb", 2.19, 0.96, 1.34], ["O", 0.72, 0.9, 2.55], ["O", 0.74, 1.19, -2.46], ["Nb", -0.1, -0.47, -2.94], ["O", 1.7, 2.45, 0.03], ["O", -1.88, -0.67, -2.25], ["O", -1.81, -0.41, 2.52], ["O", 0.58, -1.94, 2.42], ["O", 0.9, -1.96, -2.3], ["Li", 2.55, 0.99, -1.62], ["Nb", -2.72, 0.92, 1.52], ["Li", -2.73, 1.02, -1.64]]}}}, "notes": {"on all the methods": ["Charges from +6 to −2 were calculated, in a supercell of 80 atoms whose images lie 10.3 Å apart. There, at one mean-value k-point, away from Γ, VASP relaxed 124 defect structures with PBEsol, and then, with r²SCAN, the best at each charge that the defect held. A relaxation stops, often at its first step in the second functional, once it is predicted to gain under 4 meV more in the first or 8 meV in the second (16 after its first step), and that gain is counted. One that runs out of steps may have up to 50 meV left. The size correction (after Kumagai and Oba) uses a static permittivity of 24 to 40 by axis. Of the structures in PBEsol, 68 began from random distortions, at charges of +6, +5, +4, +3, +2, +1, 0, −1 and −2, and seven of these came to no usable end. Where PBEsol left other forms near the best there, the lowest few were relaxed in r²SCAN too. Last, six in PBEsol began from the best structure of a nearby charge. That stage found no clearly lower state that is counted.", "Only the nearest neighbours are listed, so longer bonds may be left out.", "Every value leaves out spin–orbit coupling, which in r²SCAN narrows the host's gap by 0.04 eV (1%).", "The host was relaxed with its symmetry kept. On a coarser k-mesh that both codes took, VASP's gap with the supercell's PAW files differs from our DFT code's in HSE06 by −0.108 eV (−2.2%), and in DD-RSH-CAM by −0.125 eV (−2.1%). The conduction-band bottom is set by our DFT code's gap, so depths below it from VASP's cells would change by as much against VASP's own.", "DD-RSH-CAM's share of exact exchange comes from the electronic permittivity in r²SCAN, and wasn't made self-consistent. Fitted to the screening in the random-phase approximation on r²SCAN's bands, its inverse range is 1.40 Å⁻¹.", "The search can still miss a lower structure. In 91 settled defects of a random sample, twelve further random starting structures at each charge that they held lowered the least energy at some Fermi level by over 0.1 eV in 11, in r²SCAN's first supercell. The median of those falls was 0.4 eV (17% of the gap), and the largest 1.9 eV. Counting unstable charges too, 27 of 424 states fell by over 0.1 eV. This record's values include no such further random structures.", "To scale any error here, 0.1 eV is 2% of this crystal's gap in HSE06. The tests and other runs of ours that the methods' notes cite mostly used earlier builds of the programs."], "on r²SCAN": ["Aligned by the mean electrostatic potential, HSE06's valence-band top lies 0.71 eV below r²SCAN's, and its conduction-band bottom 0.38 eV above r²SCAN's, whose gap is 3.94 eV with the supercell's settings. Unless it is said below, a deep level stays put while those edges move, so its depth changes by that edge's shift.", "With r²SCAN, VASP also relaxed the states that are stable or nearly so in a larger supercell, of 190 atoms whose images lie 13.7 Å apart, and corrected them likewise. That changed their energies by +0.13 eV at +5, −0.05 eV at +4, −0.07 eV at +3, −0.03 eV at +2, 0.00 eV at +1, −0.03 eV at 0, −0.05 eV at −1 and −0.07 eV at −2. The results include those changes, while the structures and the relaxation that follows a capture are the first cell's. Any other charge takes the change of the nearest one that was repeated. Counting from the valence-band top, the first cell alone gave (+5/+4) at 1.20 eV; (+4/+3) at 1.35 eV; (+3/+2) at 1.72 eV; (+2/0) at 3.77 eV; (0/−2) at 4.16 eV. A still larger cell might move (+5/+4) by up to as much again, either way.", "The level (+2/0) takes more than one electron at once, but there the charge +1 lies 0.05 eV higher, so near that a negative U isn't shown. The level (0/−2) takes more than one electron at once (negative U), and there the charge −1 lies 0.30 eV higher.", "At a charge of +2, it has 6 O at 2.05 Å, where Li had 6 O at 2.05 to 2.24 Å. At a charge of +3, with one unpaired electron and 64% of the atoms' spin on one Rh, it has 6 O at 1.95 to 2.06 Å, where Li had 6 O at 2.05 to 2.24 Å. At a charge of +4, with two unpaired electrons and 57% of the atoms' spin on one Rh, it has 6 O at 1.91 to 2.00 Å, where Li had 6 O at 2.05 to 2.24 Å. At a charge of 0, with two unpaired electrons and 75% of the atoms' spin on one Rh, it has 6 O at 2.20 to 2.23 Å, where Li had 6 O at 2.05 to 2.24 Å, and lies 0.3 Å off the site. At a charge of +5, with three unpaired electrons and 47% of the atoms' spin on one Rh, it has 6 O at 1.89 to 1.99 Å, where Li had 6 O at 2.05 to 2.24 Å.", "At a charge of +3 the defect can capture an electron from the conduction-band bottom, which frees 3.27 eV. The atoms then move, by 1.5 amu^½ Å in mass-weighted distance, and give 0.75 eV to phonons, so the emission peaks at 2.52 eV. Of that relaxation, 0.33 eV is the correction for the cell's size, mostly for the ions' polarisation beyond it. The motion and its forces are only those within the cell. By the forces that set off that motion, the phonons' mean energy is 72 meV, and so the Huang–Rhys factor is 10. That makes the band 0.55 eV wide at half its height in the cold, and 0.58 eV at 300 K. The two states' parabolas cross 2.1 eV up, which is the classical barrier to capture without light. Any error in HSE06's gap passes into these energies. Stiff modes rule the phonons' mean energy, so the Huang–Rhys factor is a lower bound. This isn't the light of a transition within Rh's own d or f shells, which wasn't calculated. The electron is taken from its band's edge, though by this method it first traps itself in this crystal, by 0.37 eV, which would lower the zero-phonon line by as much. In our tests of an earlier version of this method in GaN, emission peaks were 0.15 to 0.9 eV too low, or 4 to 26% of its gap.", "Where Rh has a partly filled d or f shell, its levels are less sure, since r²SCAN misplaces such a shell. At a charge of +5 the correction for the cell's size is 1.9 eV. It takes the charge as a point, and hasn't been tested here at so high a charge, so what rests on that state is less sure than usual.", "O₂ is taken as no richer than at 1000 K and 1 bar, and all else is at 0 K. With the Fermi level less than 2.76 eV above the valence-band top its energy is below zero, so it would form until it had pushed the Fermi level back.", "At a charge of +6, where it isn't stable, the last carriers may be the band's own, which only so small a cell holds near the defect. The size correction reaches 2.4 eV in the first supercell, so the energy at a charge of +6 and +5 is less sure. Its structure at a charge of −2 isn't described here, and may differ by bonds that are broken or made. In such a compound of Nb, HSE06's gap may be too wide as well as too narrow, and the levels' depths err with it. The edges' error also passes into the formation energies of charged states, and of those with a shallow or localised carrier.", "The chemical potentials rest on energies at 0 K in r²SCAN, by our DFT code, of the elements, the host and any competing phases, each relaxed within its symmetry and searched for lower magnetic states in small cells. Those phases were picked from lists of known and predicted crystals by earlier calculations and learned potentials' estimates, so one may have been missed. Unmeasured cells that seem to be only the host with a little of the guest weren't counted.", "The potentials depend on a compound of which our lists have no measured structure. If it isn't really so stable, the defect would usually cost less."], "on HSE06": ["Our DFT code then relaxed the perfect cell and ten of the defect's structures in HSE06, on the same lattice. The perfect cell's atoms moved by up to 0.06 Å, which gained 0.96 eV, and the defect's structures were given the same moves beforehand. The valence-band top and the gap of 5.13 eV are HSE06's by our DFT code for the crystal's own cell, whose atoms were relaxed likewise, but on a k-mesh and with its symmetry kept. That widened the gap by 0.10 eV.", "A charge of +6 isn't counted, since its last carriers may belong to the host, and stay near the defect only in so small a cell. But it may be a real state of the defect.", "At each structure's end our DFT code searched for a lower electronic state, with the net spin free. The atoms were held in that search, so it can miss a state that is lower only once they have moved. For the states that count it found none more than 0.03 eV lower.", "With r²SCAN, VASP also relaxed the states that are stable or nearly so in a larger supercell, of 190 atoms whose images lie 13.7 Å apart, and corrected them likewise. That changed their energies by +0.13 eV at +5, −0.05 eV at +4, −0.07 eV at +3, −0.03 eV at +2, 0.00 eV at +1, −0.03 eV at 0, −0.05 eV at −1 and −0.07 eV at −2. HSE06 wasn't run in that cell, and its energies at those charges are given the same changes. A still larger cell might move a level by up to as much again, either way. Any other charge takes the change of the nearest one that was repeated.", "As the Fermi level rises through the gap, the defect's charge seems to go from +6 to +4, then +3, then +2, then +1, then 0, then −2. (+6/+4) isn't settled, and came out 0.83 eV above the valence-band top and 4.30 eV below the conduction-band bottom. It takes more than one electron at once (negative U), and there the charge −1 lies 0.18 eV higher.", "Counting from the valence-band top, the study from r²SCAN's energies, in HSE06's gap of 5.03 eV on r²SCAN's structure, has (+5/+4) at 1.01 eV; (+4/+3) at 1.34 eV; (+3/+2) at 1.76 eV; (+2/0) at 3.77 eV; (0/−2) at 4.15 eV.", "At a charge of +3, with one unpaired electron and 66% of the atoms' spin on one Rh, it has 6 O at 1.95 to 2.08 Å, where Li had 6 O at 2.09 to 2.26 Å. At a charge of +1, with one unpaired electron and 76% of the atoms' spin on one Rh, it has 6 O at 2.05 to 2.32 Å, where Li had 6 O at 2.09 to 2.26 Å, and lies 0.3 Å off the site. At a charge of +4, with two unpaired electrons and 76% of the atoms' spin on one Rh and one O, it has 6 O at 1.84 to 2.03 Å, where Li had 6 O at 2.09 to 2.26 Å. At a charge of 0, with two unpaired electrons and 80% of the atoms' spin on one Rh, it has 6 O at 2.27 Å, where Li had 6 O at 2.09 to 2.26 Å.", "The defect's own relaxation in HSE06 gained 1.00 eV at +6, 0.25 eV at +5, 0.29 eV at +4, 0.12 eV at +3, 0.10 eV at +2, 0.06 eV at +1, 0.05 eV at 0, 0.07 eV at −1 and 0.11 eV at −2.", "Of that relaxation, 0.35 eV is the correction for the cell's size, mostly for the ions' polarisation beyond it. The motion and its forces are only those within the cell. By the forces that set off that motion, the phonons' mean energy is 74 meV, and so the Huang–Rhys factor is 11. That makes the band 0.59 eV wide at half its height in the cold, and 0.63 eV at 300 K. The two states' parabolas cross 2.1 eV up, which is the classical barrier to capture without light. Any error in HSE06's gap passes into these energies. Stiff modes rule the phonons' mean energy, so the Huang–Rhys factor is a lower bound. This isn't the light of a transition within Rh's own d or f shells, which wasn't calculated. This hybrid's light, as it's calculated here, wasn't checked against measurement.", "Where Rh has a partly filled d or f shell, its levels are less sure, since its starting structures and spins come from semilocal functionals, and a hybrid too can misplace such a shell. At a charge of +6 the correction for the cell's size is 0.7 eV. It takes the charge as a point, and hasn't been tested here at so high a charge, so what rests on that state is less sure than usual.", "The charge +1 is stable by only 0.01 eV, which is within this method's error, so it may not be stable at all. In such a compound of Nb, HSE06's gap may be too wide as well as too narrow, and the levels' depths err with it.", "The search can miss holes that are trapped on separate anions, and the hybrid was given a further start for them only where its notes say so, on one choice of atoms. So a state with several holes may lie lower than any here, by some tenths of an eV or more, which would move or add levels on the valence band's side.", "No charge more positive than +6 was calculated, though it may reach one, so a level may be missing, and the formation energy too high."], "on DD-RSH-CAM": ["Our DFT code then relaxed the perfect cell and ten of the defect's structures in DD-RSH-CAM, on the same lattice. The perfect cell's atoms moved by up to 0.08 Å, which gained 1.75 eV, and the defect's structures were given the same moves beforehand. The valence-band top and the gap of 6.19 eV are DD-RSH-CAM's by our DFT code for the crystal's own cell, whose atoms were relaxed likewise, but on a k-mesh and with its symmetry kept. That widened the gap by 0.16 eV. DD-RSH-CAM's share of exact exchange falls from 100% at short range to 20% at long range, which is the inverse of the crystal's electronic permittivity, and is half way between at 0.3 Å. Where a band edge is made of d levels whose shell isn't full, DD-RSH-CAM's gap can be far too wide: by 1 to 3 eV in the monoxides from MnO to NiO (Liu et al., 2020, J. Phys.: Condens. Matter 32, 015502). In our tests it is 0.7 eV too wide in TiO₂, whose shell is empty, and in LiCoO₂, whose cobalt has no moment, it is 6.5 eV where HSE06 gives 4.2.", "A charge of +6 isn't counted, since its last carriers may belong to the host, and stay near the defect only in so small a cell. But it may be a real state of the defect.", "At each structure's end our DFT code searched for a lower electronic state, with the net spin free. The atoms were held in that search, so it can miss a state that is lower only once they have moved. For the states that count it found none more than 0.03 eV lower.", "With r²SCAN, VASP also relaxed the states that are stable or nearly so in a larger supercell, of 190 atoms whose images lie 13.7 Å apart, and corrected them likewise. That changed their energies by +0.13 eV at +5, −0.05 eV at +4, −0.07 eV at +3, −0.03 eV at +2, 0.00 eV at +1, −0.03 eV at 0, −0.05 eV at −1 and −0.07 eV at −2. DD-RSH-CAM wasn't run in that cell, and its energies at those charges are given the same changes. A still larger cell might move a level by up to as much again, either way. Any other charge takes the change of the nearest one that was repeated.", "As the Fermi level rises through the gap, the defect's charge seems to go from +6 to +3, then +2, then 0, then −2. (+6/+3) isn't settled, and came out 1.71 eV above the valence-band top and 4.49 eV below the conduction-band bottom. It takes more than one electron at once (negative U), and there the charge +5 lies 0.25 eV higher and +4 lies 0.03 eV higher. (+3/+2) lies 2.10 eV above the valence-band top and 4.09 eV below the conduction-band bottom. (+2/0) lies 4.36 eV above the valence-band top and 1.83 eV below the conduction-band bottom. It takes more than one electron at once, but there the charge +1 lies 0.02 eV higher, so near that a negative U isn't shown. (0/−2) lies 5.53 eV above the valence-band top and 0.66 eV below the conduction-band bottom. It takes more than one electron at once (negative U), and there the charge −1 lies 0.22 eV higher.", "Counting from the valence-band top, the study from r²SCAN's energies, in HSE06's gap of 5.0 eV, has (+5/+4) at 1.01 eV; (+4/+3) at 1.34 eV; (+3/+2) at 1.76 eV; (+2/0) at 3.77 eV; (0/−2) at 4.15 eV. That puts (+5/+4) 4.02 eV, (+4/+3) 3.69 eV, (+3/+2) 3.27 eV, (+2/0) 1.26 eV and (0/−2) 0.88 eV below HSE06's conduction-band bottom.", "At a charge of +2, it has 6 O at 1.99 to 2.08 Å, where Li had 6 O at 2.10 to 2.27 Å, and lies 0.3 Å off the site. At a charge of +3, with one unpaired electron and 71% of the atoms' spin on one Rh, it has 6 O at 1.93 to 2.07 Å, where Li had 6 O at 2.10 to 2.27 Å. At a charge of 0, with two unpaired electrons and 82% of the atoms' spin on one Rh, it has 6 O at 2.28 Å, where Li had 6 O at 2.10 to 2.27 Å. At a charge of +6, with two unpaired electrons and 91% of the atoms' spin on four O and one Rh, it has 6 O at 1.90 to 1.99 Å, where Li had 6 O at 2.10 to 2.27 Å, and lies 0.3 Å off the site.", "The defect's own relaxation in DD-RSH-CAM gained 1.76 eV at +6, 0.53 eV at +5, 0.61 eV at +4, 0.26 eV at +3, 0.18 eV at +2, 0.10 eV at +1, 0.10 eV at 0, 0.14 eV at −1 and 0.26 eV at −2.", "At a charge of +3 the defect can capture an electron from the conduction-band bottom, which frees 4.09 eV. The atoms then move, by 1.6 amu^½ Å in mass-weighted distance, and give 0.96 eV to phonons, so the emission peaks at 3.14 eV. Of that relaxation, 0.34 eV is the correction for the cell's size, mostly for the ions' polarisation beyond it. The motion and its forces are only those within the cell. By the forces that set off that motion, the phonons' mean energy is 79 meV, and so the Huang–Rhys factor is 12. That makes the band 0.65 eV wide at half its height in the cold, and 0.68 eV at 300 K. The two states' parabolas cross 2.6 eV up, which is the classical barrier to capture without light. Any error in DD-RSH-CAM's gap passes into these energies. Stiff modes rule the phonons' mean energy, so the Huang–Rhys factor is a lower bound. This isn't the light of a transition within Rh's own d or f shells, which wasn't calculated. This hybrid's light, as it's calculated here, wasn't checked against measurement.", "Where Rh has a partly filled d or f shell, its levels are less sure, since its starting structures and spins come from semilocal functionals, and a hybrid too can misplace such a shell. At a charge of +6 the correction for the cell's size is 0.7 eV. It takes the charge as a point, and hasn't been tested here at so high a charge, so what rests on that state is less sure than usual.", "The search can miss holes that are trapped on separate anions, and the hybrid was given a further start for them only where its notes say so, on one choice of atoms. So a state with several holes may lie lower than any here, by some tenths of an eV or more, which would move or add levels on the valence band's side.", "No charge more positive than +6 was calculated, though it may reach one, so a level may be missing, and the formation energy too high."]}, "run_times": ["HSE06 single point, with a search for lower states, in our DFT code, 2 runs (80 atoms): 173 to 359 s each on 8 vCPUs (AMD EPYC).", "HSE06 relaxation, with a search for lower states, in our DFT code, 12 runs (80 atoms): 281 to 6,869 s each on 8 vCPUs (AMD EPYC, Intel Xeon).", "HSE06 band edges of the host in our DFT code (10 atoms): 14 s on 16 vCPUs (AMD EPYC).", "HSE06 relaxation of the host's own cell in our DFT code (10 atoms): 31 s on 8 vCPUs (AMD EPYC).", "HSE06 band edges of the host in our DFT code (10 atoms): 104 s on 8 vCPUs (Intel Xeon).", "DD-RSH-CAM single point, with a search for lower states, in our DFT code, 2 runs (80 atoms): 384 to 450 s each on 8 vCPUs (AMD EPYC, Intel Xeon).", "DD-RSH-CAM relaxation, with a search for lower states, in our DFT code, 12 runs (80 atoms): 386 to 11,202 s each on 8 vCPUs (AMD EPYC, Intel Xeon).", "DD-RSH-CAM band edges of the host in our DFT code (10 atoms): 30 s on 16 vCPUs (AMD EPYC).", "DD-RSH-CAM relaxation of the host's own cell in our DFT code (10 atoms): 57 s on 8 vCPUs (AMD EPYC).", "DD-RSH-CAM band edges of the host in our DFT code (10 atoms): 84 s on 8 vCPUs (Intel Xeon).", "HSE06 single point of a reference in our DFT code, 2 runs (1 atoms): 10 to 18 s each on 8 vCPUs (AMD EPYC).", "r²SCAN single point, with a search for lower states, in our DFT code, 7 runs (80 atoms): 29 to 196 s each on 8 vCPUs (AMD EPYC, Intel Xeon).", "r²SCAN single point of a reference in our DFT code, 2 runs (1 atoms): 3 s each on 8 vCPUs (AMD EPYC).", "G₀W₀ of the host in our DFT code (10 atoms): 11 s on 16 vCPUs (AMD EPYC).", "G₀W₀ of a doped supercell in our DFT code (80 atoms): 58 s on 16 vCPUs (Intel Xeon)."]}